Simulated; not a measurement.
{"formula": "CaGa2As2O7", "space_group": "R32", "property": "effective masses", "method": {"name": "r²SCAN without spin–orbit coupling or phonons, as the bare bands' conductivity masses, averaged over each edge's carriers at 300 K", "program": "The DFT code and BoltzTraP2 26.3.1", "known_error": "We have no test on bands as narrow as its holes', whose masses depend strongly on the functional, and whose real carriers often hop as small polarons, while in our tests the electrons' masses of 12 semiconductors were 8% off HSE06's."}, "notes": ["A carrier's mass is the harmonic mean over directions.", "The distance to the next band is the least at one k-point, among the states within 0.1 eV of the edge.", "Values are capped at 50 mₑ. A heavier mass is only rough, and the interpolation's noise can make it far too light.", "Coordinates of k are in the reciprocal axes of the conventional cell.", "The remaining notes are on the crystal's structure and ground state.", "The gap in r²SCAN is typically 20 to 30% too narrow, by our tests."], "caution": "Some of these results are doubtful; see the notes after them.", "values": {"electron_mass_mₑ": 1.6, "electron_masses_by_direction_mₑ": {"in the ab plane": 1.1, "along c": "over 50"}, "electron_density_of_states_mass_mₑ": 5.1, "effective_density_of_conduction_states_at_300_K_per_cm3": 2.9e+20, "conduction_bottom_at": "near k = (0.33, 0.33, 0)", "distance_to_the_next_conduction_band_eV": 0.83, "hole_mass_mₑ": 3.8, "hole_masses_by_direction_mₑ": {"in the ab plane": 4.5, "along c": 2.9}, "hole_density_of_states_mass_mₑ": 8.9, "effective_density_of_valence_states_at_300_K_per_cm3": 6.7e+20, "valence_top_at": "zone-boundary point k = (0.5, 0, 0.5)", "distance_to_the_next_valence_band_eV": 0.11}, "structure": {"cell": {"a": 5.174, "c": 23.58}, "sites": [["Ca", "3a", 0, 0, 0], ["Ga", "6c", 0, 0, 0.425], ["As", "6c", 0, 0, 0.2317], ["O", "3b", 0, 0, 0.5], ["O", "18f", 0.0264, 0.3103, 0.2704]], "relaxed_in": "r²SCAN", "starting_structure": "a calculated one from the Open Quantum Materials Database"}, "ground_state": {"method": "r²SCAN", "program": "dft", "energy_above_hull_meV_per_atom": 21, "magnetic_order": "none"}, "notes_on_the_results": {"notes": ["Electrons, whose edge lies at a point near k = (0.33, 0.33, 0): 1.08 mₑ in the ab plane and 160 along c, with a harmonic mean of 1.61. Their density-of-states mass, with all bands and valleys, is 5.08 mₑ. At the edge's own wavevector, the next band lies 1.13 eV higher. Among the states within 0.1 eV of the edge, that vertical distance falls to about 0.83 eV.", "HSE06 puts the valence top at Γ, so the holes' masses may differ from these."]}, "run_times": {"this_property": ["r²SCAN single point with band energies, 2 runs (12 atoms, 49 k-points): 7 s (bands at 1 k-point) and 14 s (bands at 40 k-points) on 4 vCPUs (AMD EPYC).", "r²SCAN single point with band energies, 4 runs (12 atoms, 49 k-points): from 14 s (bands at 215 k-points) to 24 s (bands at 320 k-points) on 16 vCPUs (AMD EPYC), summing to 80 s.", "BoltzTraP2, band interpolation and Boltzmann transport (12 atoms, 3 bands, 479 irreducible k-points): 6 s on 4 vCPUs (AMD EPYC).", "Together these used 23 vCPU-minutes."]}}